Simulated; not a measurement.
{"formula": "HfMoGa", "space_group": "Imma", "property": "orbital make-up of the electronic states", "method": {"name": "r²SCAN, with Löwdin's projections of the states", "program": "our DFT code", "known_error": "In our tests on 61 crystals, our DFT code and VASP agreed within 0.05 eV on a centre and 1 point on a share nine times in ten, but another choice of orbitals often changes a share by 10 to 60% of itself, and typically moves a centre by 0.1 eV, or by 0.3 for an early metal's d and 0.7 for a metal's p."}, "notes": ["Our DFT code projects the states on free atoms' orbitals, made orthogonal by Löwdin's method, and our own script averages over energy, so counts and shares are approximate.", "A shell's centre is the mean energy of the middle 80% of its filled states, over all its element's atoms, and its marks are the means around their 10% and 90% points. Its count includes its share of the bonds, so a formally empty shell has one too.", "Energies are from the Fermi level, and states are counted down to −17 eV. A shell may have gaps between its marks, so its centre is a mean and needn't be a level. Weight in a distant band can pull a mark far out, and the centre too.", "Densities of states are of both spins, and are converged to about 5%, except beside narrow peaks and in dips. Those at the Fermi level are averaged over about 0.1 eV, so beside a steep edge they take in its tail.", "The rest of the states lies in shells that aren't named, such as most elements' outer s, or in no orbital, as between the atoms. Most metals' empty p shells aren't projected on, so their neighbours' counts and shares take in part of that weight.", "These states are calculated without spin–orbit coupling, which would split Hf 5d."], "structure": {"cell": {"a": 5.243, "b": 5.267, "c": 7.49}, "sites": [["Hf", "4e", 0, 0.25, 0.6187], ["Mo", "4c", 0.25, 0.25, 0.25], ["Ga", "4a", 0, 0, 0]], "relaxed_in": "r²SCAN", "starting_structure": "a calculated one from the Alexandria database"}, "values": {"filled_shells": {"Hf 5d": {"electrons_per_atom": 2.9, "centre_eV": -1.94, "lower_mark_eV": -5.1, "upper_mark_eV": -0.3}, "Mo 4d": {"electrons_per_atom": 5.4, "centre_eV": -2.28, "lower_mark_eV": -4.6, "upper_mark_eV": -0.7}, "Ga 4s": {"electrons_per_atom": 1.0, "centre_eV": -7.34, "lower_mark_eV": -9.3, "upper_mark_eV": -3.2}, "Ga 4p": {"electrons_per_atom": 2.3, "centre_eV": -3.33, "lower_mark_eV": -6.9, "upper_mark_eV": -1.2}}, "states_at_the_fermi_level_per_eV_per_atom": 0.62, "mean_states_per_eV_per_atom_in_ranges_from_the_fermi_level": {"−1.5 to 0 eV": 0.74, "−0.3 to 0 eV": 0.66, "0 to 0.3 eV": 0.67, "0 to 1.5 eV": 0.66}, "shares_at_the_fermi_level_percent": {"Hf 5d": 47, "Mo 4d": 36, "Ga 4p": 7, "Ga 4s": 1, "the rest": 9}, "states_at_the_fermi_level_per_eV_per_atom_of_its_element": {"Hf 5d": 0.88, "Mo 4d": 0.68, "Ga 4s": 0.014, "Ga 4p": 0.12}}, "ground_state": {"method": "r²SCAN", "program": "our DFT code", "energy_above_hull_meV_per_atom": 60, "magnetic_order": "none"}, "notes_on_the_results": {"notes": ["Within 1.5 eV of the Fermi level the density of states, per eV and atom and averaged over about 0.1 eV, is highest (1.20) at −1.25 eV. Within 1.5 eV of the Fermi level it is lowest (0.46) at −1.00 eV."]}, "run_times": {"this_property": ["Our DFT code, r²SCAN single point with density of states (6 atoms, 10×10×10 k-mesh, 18×18×18 k-mesh for the density of states): 35 s on 16 vCPUs (AMD EPYC)."]}}